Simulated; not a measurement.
{"formula": "GaAlSb2", "space_group": "P-4m2", "property": "core-level shift in X-ray photoemission", "of": {"line": "Ga 2p", "reference": "gallium, in space group 64"}, "method": {"name": "r²SCAN without spin–orbit coupling, with a core electron taken out of one atom in a supercell of 32 atoms, and the valence electrons relaxed (ΔSCF). Our own script subtracts the reference crystal's result", "program": "VASP 6.6.1, with our DFT code and pydefect 0.10.1 for a charged supercell's images", "known_error": "In our tests on 31 lines of mostly covalent crystals with a gap and no oxygen or halogen, it missed the measured shifts by 0.3 eV on average, usually too high, and by about 0.9 in diamond, AlN and ZnS, while in ionic oxides most shifts were about 1 eV too high."}, "notes": ["The hole leaves the supercell charged. The screening part includes a correction of +0.17 eV for its periodic images, with the electrons' permittivity of 12.4 that our DFT code gives in r²SCAN.", "Counted from the valence band's top, as the known error's measurements of such crystals are too, a shift tells as much of that top as of the atom's charge. Counted from the Fermi level, as most spectra are, the line would lie higher by up to that top's real distance from the conduction band. The top is r²SCAN's, whose error differs between kinds of state, so a small shift between two crystals with unlike tops may be the functional's.", "If the valence band's top is mainly of the p states of Sb, spin–orbit coupling would raise it, and the shift with it, by tenths of an eV.", "A positive shift is a higher binding energy than the reference's. The initial-state part is from the level's depth in the ground state, and the screening part is positive where the hole is screened less well than in the reference. Satellites, vibrations and surfaces are left out.", "The level's depth is from the crystal's own cell, and the screening part from two runs of the supercell with the same settings, with the hole and without. There the hole's atom is a species of its own, and the others may have softer PAW files.", "The reference was calculated at its measured structure.", "The remaining notes are on the crystal's structure and ground state.", "Without spin–orbit coupling, a narrow gap in r²SCAN+rVV10 of a compound of Sb, Te, Hg or Tl can be too wide as well as too narrow.", "With spin–orbit coupling a gap in r²SCAN+rVV10 is usually too narrow, so it needn't be nearer the real one than the gap without."], "values": {"binding_energy_from_the_valence_band_top_eV": 1116.69, "binding_energy_shift_eV": 0.29, "initial_state_part_eV": -0.14, "screening_part_eV": 0.43, "counted_from": "the valence band's top", "reference_counted_from": "the Fermi level"}, "structure": {"cell": {"a": 4.338, "c": 6.129}, "sites": [["Ga", "1a", 0, 0, 0], ["Al", "1c", 0.5, 0.5, 0.5], ["Sb", "2g", 0, 0.5, 0.2487]], "relaxed_in": "r²SCAN+rVV10", "starting_structure": "an ordered model of a disordered alloy, made by putting other elements into a structure from the Materials Project or the Crystallography Open Database and relaxing it with the learned potential PET-OMat"}, "ground_state": {"method": "r²SCAN+rVV10", "program": "our DFT code", "energy_above_hull_meV_per_atom": 4, "magnetic_order": "none"}, "run_times": {"this_property": ["Our DFT code, r²SCAN DFPT permittivity and Born charges with their ground state (4 atoms, 256 k-points, 2,048-point k-mesh for the density and further k-points of its own for the field's response): 1.7 min on 4 vCPUs (AMD EPYC).", "pydefect, image-charge correction: 3 s on 4 vCPUs (AMD EPYC).", "Its runs, timed or not, include those on its reference."]}}